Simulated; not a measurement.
{"formula": "Gd2Hf2O7", "space_group": "Fd-3m", "property": "altermagnetism and spin splitting", "method": {"name": "r²SCAN", "program": "dft", "known_error": "Its classing of a given order agreed with a second analysis for all 137 antiferromagnets in our tests, and r²SCAN overstated the largest splitting by 40% in the one metal that we set against photoemission (Yang et al., arXiv:2405.12575)."}, "notes": ["These values belong to the calculated collinear order, which may well not be the real one, and another order would have others.", "A mean splitting is over a k-mesh with points where symmetry allows no splitting, which in our tests made it typically 5% too low, and can hide most of a small one.", "The remaining notes are on the crystal's structure and ground state.", "The gap in r²SCAN is typically 20 to 30% too narrow, by our tests.", "r²SCAN can choose the wrong magnetic order, or give one to a crystal that really has none."], "values": {"is_altermagnet": true, "largest_spin_moment_within_a_sphere_μB": 6.86, "wave_type": "d", "mean_splitting_in_the_top_1_eV_of_filled_states_eV": 0.024, "mean_splitting_in_the_bottom_1_eV_of_empty_states_eV": 0.013, "largest_splitting_in_those_filled_states_eV": 0.136, "is_clearly_below_other_sorts_of_order": false, "best_other_order_less_best_altermagnet_meV_per_magnetic_atom": null}, "structure": {"origin_choice": 2, "cell": {"a": 10.536}, "sites": [["Gd", "16c", 0, 0, 0], ["Hf", "16d", 0.5, 0.5, 0.5], ["O", "8a", 0.125, 0.125, 0.125], ["O", "48f", 0.4139, 0.125, 0.125]], "relaxed_in": "r²SCAN", "starting_structure": "a calculated one from the Materials Project"}, "ground_state": {"method": "r²SCAN", "program": "dft", "energy_above_hull_meV_per_atom": 0, "magnetic_order": "antiferromagnetic"}, "notes_on_the_results": {"notes": ["In the calculated order, spins are opposed in 2/3 of the Gd–Gd pairs at 3.73 Å. The real crystal's pattern can be another.", "It is an altermagnet, of d-wave type. No translation or inversion takes one spin's atoms to the other's, but a fourfold screw rotation does. So the two spins' bands are split, with a sign that changes across two surfaces through Γ. Of the orders that were searched, the best that isn't an altermagnet came out no higher than it. That compares the best order of each sort on the structure and k-points of the search's rougher runs, and so leaves out what each gains by relaxing.", "The splittings leave out spin–orbit coupling, and are between each band and the same band of the other spin at its k-point. The largest splitting found in the top 1 eV of the filled states is 0.14 eV, between −1.09 and −0.95 eV from the valence top, at a point near k = (0.67, 0.67, 0). Bands are paired in order of energy, which understates a splitting where they cross. Here k is in the reciprocal axes of the conventional cell."]}}